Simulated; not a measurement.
{"formula": "GdCuGa3", "space_group": "I4mm", "property": "plasma frequency and Fermi velocity", "method": {"name": "r²SCAN", "program": "The DFT code and BoltzTraP2 26.3.1", "known_error": "In our tests on 28 metals, its plasma frequencies missed the measured ones by 13% in the median and were mostly too high, most of all in the magnets Fe and FeSn, at 1.7 and 2.6 times the measured."}, "notes": ["BoltzTraP2 interpolated the bands from 288 irreducible k-points. The sums over the Fermi surface are at 300 K, without spin–orbit coupling. The plasma frequency is Drude's, unscreened. All electrons are taken to have one mean free path λ, which isn't calculated. Correlations that make electrons heavier are left out.", "These are the figures of the magnetic order that is given, and can change much with that order.", "The remaining notes are on the crystal's structure and ground state.", "r²SCAN can choose the wrong magnetic order in a metal."], "caution": "The crystal's structure or ground state is in some doubt; see the notes after the results.", "values": {"plasma_frequency_eV": 4.53, "rms_fermi_velocity_1e5_m_per_s": 7.11, "resistivity_times_mean_free_path_1e-16_ohm_m2": 19.1, "lowest_plasma_frequency_eV": 3.15, "highest_plasma_frequency_eV": 5.08, "resistivity_times_mean_free_path_along_best_axis_1e-16_ohm_m2": 16.2, "resistivity_times_mean_free_path_along_worst_axis_1e-16_ohm_m2": 29.7}, "structure": {"cell": {"a": 4.109, "c": 10.532}, "sites": [["Gd", "2a", 0, 0, 0], ["Cu", "2a", 0, 0, 0.3712], ["Ga", "2a", 0, 0, 0.5936], ["Ga", "4b", 0, 0.5, 0.2491]], "relaxed_in": "r²SCAN", "starting_structure": "a calculated one from the Open Quantum Materials Database"}, "ground_state": {"method": "r²SCAN", "program": "dft", "energy_above_hull_meV_per_atom": 0, "magnetic_order": "antiferromagnetic", "kind_of_order_is_decided_in_this_method": false}, "notes_on_the_results": {"notes": ["The plasma frequency is 5.08 eV in the ab plane and 3.15 along c, with a root mean square of 4.53. On their own k-mesh, these sums have 0.28 states per eV and atom at the Fermi level.", "The resistivity times λ is 16.2 × 10⁻¹⁶ Ω m² in the ab plane and 29.7 along c, with a harmonic mean of 19.1.", "The remaining notes are on the crystal's structure and ground state.", "Learned potentials relaxed some other structures of this formula and put them higher, and DFT didn't calculate them, so one may still be lower.", "The magnetic order is undecided, since the lowest states are too close to rank with confidence."]}, "run_times": {"this_property": ["r²SCAN single point with band energies, 5 runs (10 atoms, 486 k-points, spin-polarised): from 26 s (bands at 50 k-points) to 50 s (bands at 320 k-points) on 16 vCPUs (AMD EPYC), summing to 3.5 min.", "BoltzTraP2, band interpolation and Boltzmann transport, 3 runs (10 atoms, 8 bands): from 9 s (50 irreducible k-points) to 13 s (288 irreducible k-points) on 4 vCPUs, summing to 35 s.", "Together these used 59 vCPU-minutes."]}}